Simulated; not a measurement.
{"material": "Cmcm SrSn(111) on Fm-3m NdSb(100)", "family": "joints between two conductors", "design": {"substrate": "NdSb", "film": "SrSn", "fit": 1}, "method": "One abrupt interface between two stoichiometric slabs in vacuum, at 0 K, with the film strained to the substrate. Indices are on the axes of each space group's standard setting. Each crystal was relaxed beforehand in r²SCAN+rVV10 in VASP. The learned potential PET-MAD ranked its faces and endings, and with D3 chose the arrangement, and but for magnetic metals and some other magnets set the film's thinning and inner displacements and each slab's far face, which DFT holds as they are. r²SCAN+rVV10 in our DFT code (PAW, 480 eV, dipole correction) relaxed up to 6 Å on each side of the interface, and the same atoms of each slab alone, for up to three pairs of endings. The values are those of the pair with the highest work of separation less the cost of its two cuts, which is the potential's less what the bare slabs gain in DFT.", "check_against_measurements": {"summary": "The works were compared with published values for 30 pairs. The 6 pairs of solid elements, whose values rest on estimated surface energies, were 0.27 J/m² off (root mean square), but the 24 of a metal on a carbide, nitride or boride, mostly measured as liquid drops and then raised by 28% (the median by which the solid metals' calculated surface energies exceed their liquids' measured surface tensions), were 1.3 J/m² too high on average, and their differences hardly beat predicting none (1.15 against 1.26 J/m²). The work functions of 41 faces, nearly all of elements, were 0.31 eV off, and 0.11 eV too low on average. Works between other compounds, and the distance, are unchecked. About a fifth of the library was added after this comparison: most of its magnets, ordered alloys and semimetals, every crystal of over 24 atoms, and those with Pr, Nd or a noble gas.", "properties": {"work of separation": {"bar": "missed, with an error in a change of 1.18 J/m², against a bar of 0.45 and 1.44 for predicting no change", "least_change_taken_as_resolved": "1.45 J/m²"}, "contact potential": {"bar": "missed, with an error in a change of 0.41 eV, against a bar of 0.30 and 0.82 for predicting no change", "least_change_taken_as_resolved": "0.45 eV"}}}, "warnings": ["The 4f electrons of Nd are held in the core, as for a trivalent atom, by pslibrary's PAW files with an added f projector that was set by agreement with VASP.", "Nothing tests how far the two crystals would react in time, or whether this interface could be grown. Other faces, endings or oxygen contents can give very different values."], "caution": "Some of these results are doubtful; see the notes after them.", "substrate": {"formula": "NdSb", "space_group": "Fm-3m", "lattice_lengths_A": [6.386, 6.386, 6.386], "face": "(100)", "cells_in_the_ending": 1, "outer_planes_before_relaxing": "NdSb, NdSb at 3.2 Å", "on_the_relaxed_bare_face": "each element's outermost atom lies at a depth of 0.0 Å for Sb and 0.2 Å for Nd", "bare_work_function_eV": 3.99}, "film": {"formula": "SrSn", "space_group": "Cmcm", "lattice_lengths_A": [5.071, 12.067, 4.5], "face": "(111)", "cells_in_the_ending": 1, "outer_planes_before_relaxing": "SrSn, SrSn at 1.0 Å", "on_the_relaxed_bare_face": "each element's outermost atom lies at a depth of 0.0 Å for Sn and 0.1 Å for Sr", "note": "The lattice lengths are the unstrained crystal's, and the bare levels the strained film's.", "bare_work_function_eV": 3.48}, "fit": "3 cells of SrSn(111) on 6 of NdSb(100), with [1-10] along [001], in 122.4 Å² and 96 atoms; the film is strained by −0.3% and −3.7% in the plane and +1.3% along its normal", "values": {"work_of_separation_J_per_m2": 0.83, "shortest_distance_across_A": 3.0, "contact_potential_eV": -0.5}, "standard_errors": {}, "definitions": {"work_of_separation_J_per_m2": "The energy to part the interface into two relaxed slabs, with the film still strained.", "shortest_distance_across_A": "The shortest distance between an atom of the substrate and one of the film.", "contact_potential_eV": "The film's work function less the substrate's, on the bare faces that join."}, "search": ["the learned potential PET-MAD, with D3's dispersion, relaxed 32 placings, and has a work of separation of 0.85 J/m² for this one", "NdSb ends, before relaxing and in one cell of its face, in NdSb, NdSb at 3.2 Å", "SrSn ends, before relaxing and in one cell of its face, in SrSn, SrSn at 1.0 Å", "the potential has no spin, and was given La in place of Nd"], "other_endings": [], "bonding": "shortest distance across 3.00 Å (Sn–Sb, the film's atom first); contacts within 1.17 times their covalent radii and 0.7 Å of both atoms' shortest: Sn–Sb 1.6 per nm² at 3.00–3.07 Å, Sn–Nd 3.3 per nm² at 3.23–3.76 Å, Sr–Sb 6.5 per nm² at 3.26–3.91 Å, Sr–Nd 4.1 per nm² at 3.67–4.32 Å", "structure": {"cell_A": [[4.516, 4.516, 0.0], [-13.548, 13.548, 0.0], [0.0, 0.0, 38.4]], "symbols": "Nd Sb Nd Sb Nd Sb Nd Sb Nd Sb Nd Sb Nd Sb Nd Sb Nd Sb Nd Sb Nd Sb Nd Sb Nd Sb Nd Sb Nd Sb Nd Sb Nd Sb Nd Sb Nd Sb Nd Sb Nd Sb Nd Sb Nd Sb Nd Sb Sn Sr Sr Sn Sn Sr Sr Sn Sn Sr Sr Sn Sn Sr Sr Sn Sn Sr Sr Sn Sn Sr Sr Sn Sn Sr Sr Sn Sn Sr Sr Sn Sn Sr Sr Sn Sn Sr Sr Sn Sn Sr Sr Sn Sn Sr Sr Sn", "substrate_atoms": 48, "positions_from_the_learned_potential_A": [[-6.77, 11.31, 7.6], [-9.04, 9.05, 7.44], [-9.03, 9.04, 10.76], [-6.78, 11.3, 10.77], [-6.77, 11.27, 14.01], [-4.52, 13.54, 13.96], [-4.59, 13.59, 17.03], [-6.8, 11.28, 17.45], [-11.29, 11.31, 7.6], [-9.04, 13.56, 7.44], [-9.03, 13.56, 10.76], [-11.29, 11.3, 10.77], [-11.28, 11.31, 13.96], [-9.01, 13.55, 13.95], [-8.93, 13.6, 17.05], [-11.21, 11.38, 17.36], [-2.26, 6.79, 7.6], [-4.52, 4.53, 7.44], [-4.52, 4.53, 10.76], [-2.26, 6.79, 10.77], [-2.27, 6.76, 14.07], [-0.02, 9.03, 14.03], [-0.08, 9.01, 17.17], [-2.3, 6.75, 17.44], [-6.77, 6.79, 7.6], [-4.52, 9.05, 7.44], [-4.52, 9.04, 10.76], [-6.78, 6.79, 10.77], [-2.28, 11.26, 13.99], [-4.55, 9.0, 14.12], [-4.74, 8.87, 17.35], [-2.5, 11.16, 17.59], [2.26, 2.28, 7.6], [-0.0, 0.02, 7.44], [-0.0, 0.01, 10.76], [2.25, 2.27, 10.77], [2.28, 2.3, 14.0], [-13.51, 13.58, 14.05], [0.08, 0.08, 17.22], [-11.16, 15.82, 17.23], [-2.26, 2.28, 7.6], [-0.0, 4.53, 7.44], [-0.0, 4.53, 10.76], [-2.26, 2.27, 10.77], [-2.22, 2.29, 14.08], [0.02, 4.55, 14.05], [0.13, 4.59, 17.31], [-2.19, 2.37, 17.51], [0.63, 2.31, 30.96], [-2.05, 4.39, 30.83], [2.29, 5.08, 30.05], [-12.44, 13.24, 29.91], [-3.0, 3.17, 27.72], [0.34, 2.27, 27.52], [-8.94, 16.53, 26.75], [1.92, 5.07, 26.55], [-0.65, 1.07, 24.45], [1.16, 7.68, 24.28], [0.93, 3.87, 23.6], [-9.27, 16.5, 23.34], [0.18, 6.49, 21.23], [-1.09, 1.11, 20.98], [-10.34, 15.3, 20.36], [0.68, 3.81, 20.4], [-6.9, 12.85, 30.96], [-9.58, 14.93, 30.83], [-9.75, 11.1, 30.05], [-6.42, 10.23, 29.91], [-10.53, 13.71, 27.72], [-7.18, 12.8, 27.52], [-7.44, 9.0, 26.75], [-10.12, 11.09, 26.55], [-8.18, 11.62, 24.33], [-10.88, 13.68, 24.24], [-6.62, 14.46, 23.36], [-7.86, 8.94, 23.28], [-11.99, 12.5, 21.01], [-8.53, 11.45, 20.64], [-4.26, 12.05, 20.33], [-6.95, 14.31, 19.84], [-0.87, 9.84, 30.96], [-3.55, 11.92, 30.83], [-3.73, 8.09, 30.05], [-0.4, 7.22, 29.91], [-4.51, 10.7, 27.72], [-1.16, 9.79, 27.52], [-1.42, 5.99, 26.75], [-4.1, 8.08, 26.55], [-2.17, 8.61, 24.43], [-4.89, 10.63, 24.25], [-5.13, 6.86, 23.49], [-1.82, 5.97, 23.3], [-5.83, 9.3, 21.13], [-2.51, 8.39, 20.8], [-2.55, 4.65, 20.24], [-5.39, 6.64, 20.06]], "relaxed_positions_A": [[-6.77, 11.31, 7.6], [-9.04, 9.05, 7.44], [-9.03, 9.04, 10.76], [-6.78, 11.3, 10.77], [-6.78, 11.28, 13.96], [-4.53, 13.55, 13.89], [-4.6, 13.62, 16.9], [-6.8, 11.28, 17.31], [-11.29, 11.31, 7.6], [-9.04, 13.56, 7.44], [-9.03, 13.56, 10.76], [-11.29, 11.3, 10.77], [-11.28, 11.31, 13.91], [-9.0, 13.57, 13.88], [-8.93, 13.61, 16.93], [-11.2, 11.4, 17.22], [-2.26, 6.79, 7.6], [-4.52, 4.53, 7.44], [-4.52, 4.53, 10.76], [-2.26, 6.79, 10.77], [-2.27, 6.76, 13.99], [-0.02, 9.03, 13.95], [-0.06, 9.02, 17.01], [-2.26, 6.77, 17.3], [-6.77, 6.79, 7.6], [-4.52, 9.05, 7.44], [-4.52, 9.04, 10.76], [-6.78, 6.79, 10.77], [-2.3, 11.26, 13.95], [-4.55, 8.99, 14.0], [-4.72, 8.87, 17.14], [-2.51, 11.19, 17.35], [2.26, 2.28, 7.6], [-0.0, 0.02, 7.44], [-0.0, 0.01, 10.76], [2.25, 2.27, 10.77], [2.28, 2.3, 13.93], [-13.52, 13.59, 13.95], [0.08, 0.07, 17.04], [-11.16, 15.82, 17.11], [-2.26, 2.28, 7.6], [-0.0, 4.53, 7.44], [-0.0, 4.53, 10.76], [-2.26, 2.27, 10.77], [-2.22, 2.29, 14.0], [0.03, 4.54, 13.97], [0.14, 4.58, 17.17], [-2.19, 2.36, 17.36], [0.65, 2.3, 30.89], [-2.03, 4.38, 30.77], [2.3, 5.07, 29.99], [-12.43, 13.23, 29.85], [-2.98, 3.16, 27.66], [0.36, 2.25, 27.46], [-8.93, 16.52, 26.69], [1.94, 5.06, 26.49], [-0.64, 1.06, 24.38], [1.16, 7.67, 24.23], [0.93, 3.87, 23.49], [-9.29, 16.49, 23.25], [0.18, 6.5, 21.21], [-1.11, 1.11, 20.82], [-10.37, 15.32, 20.23], [0.62, 3.85, 20.28], [-6.88, 12.84, 30.89], [-9.56, 14.92, 30.77], [-9.74, 11.09, 29.99], [-6.41, 10.22, 29.85], [-10.51, 13.7, 27.66], [-7.17, 12.79, 27.46], [-7.42, 8.99, 26.69], [-10.1, 11.08, 26.49], [-8.17, 11.6, 24.3], [-10.89, 13.65, 24.15], [-6.62, 14.43, 23.27], [-7.86, 8.92, 23.19], [-11.99, 12.5, 20.94], [-8.55, 11.42, 20.51], [-4.27, 12.02, 20.19], [-6.98, 14.31, 19.73], [-0.86, 9.83, 30.89], [-3.54, 11.9, 30.77], [-3.72, 8.08, 29.99], [-0.39, 7.21, 29.85], [-4.49, 10.69, 27.66], [-1.14, 9.78, 27.46], [-1.4, 5.98, 26.69], [-4.08, 8.07, 26.49], [-2.16, 8.6, 24.38], [-4.89, 10.61, 24.17], [-5.11, 6.84, 23.41], [-1.8, 5.97, 23.25], [-5.84, 9.31, 21.09], [-2.51, 8.42, 20.66], [-2.57, 4.68, 20.13], [-5.4, 6.7, 19.96]], "largest_force_eV_per_A": 0.036}, "notes_on_the_results": {"warnings": ["NdSb has few states at its Fermi level, which its faces, strain or doping can therefore move, and it's calculated without spin–orbit coupling."]}, "run_times": ["structure search with the learned potential PET-MAD and D3 (96 atoms): 113 s on 16 vCPUs (AMD EPYC).", "r²SCAN+rVV10 relaxation of a slab in our DFT code, 3 runs (48 to 96 atoms): 194 to 683 s each on 16 vCPUs (Intel Xeon).", "r²SCAN+rVV10 single point of a slab in our DFT code (96 atoms): 236 s on 60 vCPUs (AMD EPYC).", "r²SCAN+rVV10 single point of a slab in our DFT code, 2 runs (48 atoms): 259 to 264 s each on 16 vCPUs (Intel Xeon)."]}